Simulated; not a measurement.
{"molecule": "BaCl2", "what": "The cross section and rate for the ionisation of barium dichloride by electrons, with its polarisability, in the gas", "formula": "BaCl2", "about": "Each species is calculated as one molecule in vacuum, in its lowest form found. Molecules are chosen to fill series, and some have never been made.", "series": ["The ions of MCl2, in the gas", "The ions of BaX2, in the gas"], "method": {"structure": "The lowest form found of the neutral, a singlet, from starts that the learned potential OrbMol-v2 proposed. It was relaxed in ωB97X-D3(BJ), in PySCF.", "cross_section": "The binary-encounter-Bethe (BEB) model of Kim and Rudd (Phys. Rev. A 50, 3954), a formula with no fitted constant, on the binding and kinetic energies of Hartree–Fock orbitals from PySCF 2.15.1. Those are in def2-TZVP. The level with the largest share (72%) of the orbital that ωB97X-D3(BJ)'s ion lacks is moved to ωB97M-V's vertical ionisation energy, as is any that lies above that, and the others keep Hartree–Fock's energies, which are often too deep. The rates depend strongly on those levels, so they're rougher than the peak. It's the total over all the ions that a collision gives, but leaves out excitation followed by autoionisation. Orbitals of like energies are listed together. Atoms beyond Ne have that basis uncontracted, and SBKJC core potentials, after Huo and Kim (Chem. Phys. Lett. 319, 576). Ionisation from those cores is left out. Ba's 5p shell would add 12% to BaF2's peak.", "on_G₀W₀'s_levels": "The same sum, on ωB97X-D3(BJ)'s orbitals in that basis, with their binding energies from PySCF's G₀W₀ (density-fitted, by analytic continuation), and with no level moved. Each estimates a band of the photoelectron spectrum, without spin–orbit coupling, though beyond about 20 eV a real band often breaks up into satellites. Levels that DFT puts deeper than 40 eV only keep DFT's energies, and are marked so. A level's make-up is Löwdin's, in the free atoms' orbitals.", "dipole_and_polarisability": "ωB97M-V without its VV10 term, in PySCF, with all electrons in x2c-TZVPPall and diffuse functions. The polarisability is the electronic part alone, from the dipole in small static fields."}, "checks_against_measurements": ["On 13 measured peak cross sections of main-group molecules (etchants, CO2 and halides of Si, Ga, Ge and Sn), BEB on Hartree–Fock's levels is off by a mean of 1.54 Å² (20.6%), and it misses the limits that were set beforehand (20% in values, 50% in their differences, and 85% of those with the right sign). Its mean signed error is -9.8%, and its largest is 3.71 Å². Its differences between related molecules are 38% off, and 10 of the 11 that are clearly not zero have the right sign. On those 13, BEB on G₀W₀'s levels is off by 22.7%, and misses the limits too. On 7 more (alcohols, oxides of nitrogen and C2H2), which are too few to judge, the two are off by 12.5% and 20.6%, or 16.1% and 19.5% with a rough value for SiMe4.", "The rates, and the cross sections away from the peak, aren't checked.", "On 240 measured photoelectron bands up to 20 eV, of 50 small closed-shell molecules with no metal (matched in order), G₀W₀ is off by a mean of 0.24 eV (1.6%) and at most 1.0 eV, which passes the limit of 3% that was set beforehand. On 58 measured first bands of closed shells, many with heavy atoms, G₀W₀ is off by a mean of 0.15 eV (1.3%) and at most 0.5 eV, which passes the limit of 3% that was set beforehand. Radicals' aren't checked.", "On 16 measured polarisabilities (of hydrides, halides, three metallocenes and OsO4), ωB97M-V is off by a mean of 0.31 Å³ (3.6%), which passes the limit of 6% that was set beforehand, as do its trends. It had no case like this one, so this counts as unchecked."], "vertical_ionisation_energy_eV": {"ωB97M-V": 10.05, "PBE0-D3(BJ)": 9.57, "r²SCAN-D4": 9.34, "B2GP-PLYP-D3(BJ)": 9.83, "CCSD(T)": 10.06}, "Hartree–Fock_orbitals_[binding_eV,kinetic_eV,electrons]": [[10.7, 21.5, 6, "moved to the ionisation energy"], [10.9, 21.6, 4], [11.5, 21.7, 2], [26.7, 14.4, 4]], "BEB_cross_section_Å²": {"12 eV": 1.3, "15 eV": 3.8, "20 eV": 6.87, "30 eV": 10.0, "50 eV": 11.9, "70 eV": 11.7, "100 eV": 10.8, "200 eV": 7.88, "500 eV": 4.34, "1000 eV": 2.56}, "its_peak": {"eV": 56, "Å²": 11.9}, "BEB_rate_coefficient_for_Maxwellian_electrons_m³_per_s": {"kT = 2 eV": {"value": 6.1e-16, "with_the_methods'_highest_and_lowest_ionisation_energies": [6.1e-16, 8.6e-16]}, "kT = 3 eV": {"value": 4.5e-15, "with_the_methods'_highest_and_lowest_ionisation_energies": [4.5e-15, 5.8e-15]}, "kT = 5 eV": {"value": 2.5e-14, "with_the_methods'_highest_and_lowest_ionisation_energies": [2.5e-14, 3e-14]}, "kT = 10 eV": {"value": 1.1e-13, "with_the_methods'_highest_and_lowest_ionisation_energies": [1.1e-13, 1.2e-13]}}, "on_G₀W₀'s_levels": {"G₀W₀_levels_[binding_eV,kinetic_eV,electrons,make-up]": [[10.3, 21.6, 8, "99% Cl 3p"], [10.5, 22.0, 2, "96% Cl 3p"], [11.0, 21.7, 2, "96% Cl 3p"], [22.5, 14.6, 4, "98% Cl 3s"]], "BEB_cross_section_Å²": {"12 eV": 1.43, "15 eV": 4.0, "20 eV": 7.11, "30 eV": 10.5, "50 eV": 12.5, "70 eV": 12.3, "100 eV": 11.3, "200 eV": 8.21, "500 eV": 4.51, "1000 eV": 2.66}, "its_peak": {"eV": 56, "Å²": 12.5}, "BEB_rate_coefficient_for_Maxwellian_electrons_m³_per_s": {"kT = 2 eV": 6.4e-16, "kT = 3 eV": 4.8e-15, "kT = 5 eV": 2.7e-14, "kT = 10 eV": 1.1e-13}, "agreement": "Its first level, at 10.19 eV, is 1% above ωB97M-V's vertical ionisation energy without its spin–orbit shift. Its peak is 5% above that on Hartree–Fock's levels, and its rate at kT = 3 eV is 5% above theirs."}, "in_ωB97M-V": {"dipole_moment_D": 6.86, "mean_polarisability_Å³": 9.88}, "atoms_in_ωB97X-D3(BJ)_Å": "Ba 0.000 0.000 0.000; Cl 2.410 1.223 -0.145; Cl -2.359 0.633 -1.166", "run_times": ["ωB97X-D3(BJ) relaxations of a neutral species, with its vibrations, and its single points in four functionals and with spin–orbit coupling, and its ions at that structure, its Hartree–Fock orbitals and its dipole in small fields, in PySCF (3 atoms): 166 s on 4 vCPUs (AMD EPYC).", "ωB97X-D3(BJ) single points of a neutral and its cation, with the neutral's Hartree–Fock orbitals and G0W0 levels, in PySCF (3 atoms): 22 s on 4 vCPUs (AMD EPYC)."]}